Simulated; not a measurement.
{"formula": "Ca3SbAs", "space_group": "Pmmn", "property": "Mössbauer parameters", "of": {"nucleus": "121Sb"}, "method": {"name": "r²SCAN+rVV10", "program": "dft", "known_error": "In our tests its isomer shifts missed 16 measured ones by 0.5 mm/s on average, and its quadrupole couplings missed 83 measured ones of various elements, three of them Sb's, by 10% in the median."}, "notes": ["The parameters are for atoms at rest. Velocities are for the γ ray of 37.13 keV. The coupling is eQVzz, for the ground level's tabulated quadrupole moment Q of −543 mb (Stone, IAEA, INDC(NDS)-0833, 2021).", "The isomer shift is against InSb, from the density at the nucleus by a straight line that is fitted to the measured shifts of 16 sites. In our tests that line put InSb itself at +0.47 mm/s, and not at zero. How well it ranks similar crystals hasn't been tested.", "Spin–orbit coupling is left out, which can move the gradients at and beside Sb. In our tests it moved some heavy elements' by next to nothing, and Bi's in Bi₂Se₃ by over half.", "The remaining notes are on the crystal's structure and ground state.", "Without spin–orbit coupling, a narrow gap in r²SCAN+rVV10 of a compound of Sb, Te, Hg or Tl can be too wide as well as too narrow."], "values": {"sites": {"Sb": {"isomer_shift_mm_per_s": 1.29, "quadrupole_coupling_mm_per_s": 4.15, "Vzz_1e21_V_per_m2": -9.46, "asymmetry": 0.36, "Vzz_axis": "along a"}}}, "structure": {"origin_choice": 2, "cell": {"a": 4.525, "b": 7.194, "c": 9.097}, "sites": [["Ca", "2a", 0.25, 0.25, 0.0707], ["Ca", "4e", 0.25, 0.0124, 0.6632], ["Sb", "2b", 0.25, 0.75, 0.1505], ["As", "2a", 0.25, 0.25, 0.3941]], "relaxed_in": "r²SCAN+rVV10", "starting_structure": "a calculated one from the Alexandria database"}, "ground_state": {"method": "r²SCAN+rVV10", "program": "dft", "energy_above_hull_meV_per_atom": 6, "magnetic_order": "none"}, "notes_on_the_results": {"notes": ["By Löwdin's projections, Sb's valence shell holds 1.59 s and 4.28 p electrons, of which the p orbital along the axis of Vzz holds 1.45 electrons, and the two across it 1.41 each on average. These counts move charge from anions to cations, so they compare only between sites with like neighbours, and to about 0.03 electron. In our tests an imbalance of under 0.2 electron followed the gradient poorly. In a few test crystals an s electron was worth about −19 mm/s of shift, and a p electron +1."]}, "run_times": {"this_property": ["r²SCAN+rVV10 single point with electric field gradients (10 atoms, 120 k-points): 18 s on 4 vCPUs (AMD EPYC).", "r²SCAN+rVV10 single point (10 atoms, 120 k-points): 23 s on 4 vCPUs (AMD EPYC).", "Together these used 2.7 vCPU-minutes."]}}